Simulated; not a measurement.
{"formula": "Rb2NaEuF6", "space_group": "I4/m", "property": "relaxed structure and formation energy", "method": {"name": "r²SCAN", "program": "dft", "known_error": "On oxides and halides in our tests, it missed measured formation enthalpies by 0.07 eV per atom and volumes by 1% on average. Its competing phases and elements may have used any of our builds. Put on one zero, their energies agreed within 0.13 meV per atom in nine of ten, but about one magnetic run in fifty ended in another state."}, "notes": ["A learned potential took the relaxation's first steps, and DFT finished it. No distortion of lower symmetry was looked for, except any that an order of spins or orbitals brings, so the crystal may be unstable against one.", "The hull is built from a list of measured and predicted phases of these elements, in the same method. Most of those were relaxed by a learned potential and then loosely by DFT, which in a few left the potential's cell as it was.", "A label such as F1 counts that element's sites, in the structure's order.", "r²SCAN puts Eu's filled 4f levels too high, which narrows the gap of a compound of divalent Eu or closes it, and its volume can be 5% too small. It also binds trivalent Eu too weakly, by about 0.6 eV for each Eu atom beyond its usual error, in our test against measurement.", "Beside the open 4f shell of trivalent Ce, Eu or Yb, the gap in r²SCAN usually opens at the 4f levels, and was 4 to 8 times too narrow in our tests on five oxides.", "r²SCAN can choose the wrong magnetic order, or give one to a crystal that really has none."], "caution": "Some of these results are doubtful; see the notes after them.", "values": {"formation_energy_eV_per_atom": -3.365, "energy_above_hull_meV_per_atom": 25, "cohesive_energy_eV_per_atom": 4.37, "band_gap_eV": 0.88, "gap_is_direct": true, "least_direct_gap_eV": 0.88, "density_g_per_cm3": 4.32, "volume_Å3_per_atom": 17.68, "magnetic_order": "ferromagnetic", "kind_of_order_is_decided_in_this_method": false, "net_moment_μB_per_formula_unit": 6.0, "dimensions_of_bonding": 3, "is_polar": false, "nearest_neighbours_Å": {"Eu–F": 2.21, "Na–F": 2.27, "Rb–F": 2.91}, "neighbours": {"Rb": "12 F (4 at 2.91, 4 at 3.13 and 4 at 3.44 Å) [RbF₁₂ cuboctahedron]", "Na": "6 F (4 at 2.27 and 2 at 2.29 Å) [NaF₆ octahedron]", "Eu": "6 F (4 at 2.21 and 2 at 2.24 Å) [EuF₆ octahedron]", "F1": "1 Eu at 2.24 Å, 1 Na at 2.29 Å and 4 Rb at 3.13 Å", "F2": "1 Eu at 2.21 Å, 1 Na at 2.27 Å and 4 Rb (2 at 2.91 and 2 at 3.44 Å)"}, "shortest_distances_of_other_pairs_Å": {"Rb–Na": 3.86, "Rb–Eu": 3.86}, "lowest_mixture_of_other_formulas": [{"formula": "Rb2EuF5", "space_group": "Pnma", "share_of_atoms": 0.8, "formation_energy_eV_per_atom": -3.5, "structure_is_from": "Alexandria"}, {"formula": "NaF", "space_group": "Fm-3m", "share_of_atoms": 0.2, "formation_energy_eV_per_atom": -2.951, "structure_is_from": "the Materials Project"}], "energy_above_that_mixture_meV_per_atom": 25}, "structure": {"cell": {"a": 6.253, "c": 9.046}, "sites": [["Rb", "4d", 0, 0.5, 0.25], ["Na", "2a", 0, 0, 0], ["Eu", "2b", 0, 0, 0.5], ["F", "4e", 0, 0, 0.2529], ["F", "8h", 0.2105, 0.2967, 0]], "relaxed_in": "r²SCAN", "before_relaxation": {"source": "a calculated one, made by putting other elements into a structure from the Materials Project or the Crystallography Open Database and relaxing it with the learned potential PET-OMat", "space_group": "I4/m", "cell": {"a": 6.398, "c": 9.124}, "sites": [["Rb", "4d", 0, 0.5, 0.25], ["Na", "2a", 0, 0, 0], ["Eu", "2b", 0, 0, 0.5], ["F", "4e", 0, 0, 0.2539], ["F", "8h", 0.2117, 0.3, 0]]}}, "notes_on_the_results": {"notes": ["The lowest orders that were compared lie within 1 meV per magnetic atom of each other, so in this method the crystal would order only below about 10 K, if at all, unless other pairs of spins couple more strongly.", "Through its 6 F, Na shares corners with 6 Eu. Through its 6 F, Eu shares corners with 6 Na. That count leaves out Rb.", "The formation energy is relative to bcc Rb, bcc Na, distorted bcc Eu (antiferromagnetic in r²SCAN) and F₂ molecules.", "Another structure of this formula, one built by analogy with a form of Rb₂NaSmF₆, in space group Fm-3m, lies 3 meV per atom above the crystal, which counts as a tie, and has nearly the same volume.", "The relaxed crystal is itself among the listed phases, one built by analogy with a form of Rb₂NaHoF₆.", "Its Eu has a moment of about 6 μB, which marks it as trivalent, or nearly so. The real trivalent ion has no moment in its ground state, since its orbital moment, which is left out here, cancels its spin. r²SCAN also puts its one empty majority-spin 4f level at or just above the Fermi level, which closes any real gap or makes it far too narrow.", "The magnetic order is undecided, since the lowest states are too close to rank with confidence.", "A distortion to a lower symmetry strains the crystal by up to 0.5% and shifts atoms by up to 0.02 Å, which is averaged out in the structure that is given.", "The band gap is direct, at a point near k = (0.1, 0.45, 0). Both edges of the gap belong to the majority spin. The valence bands are as high at Γ, to within 0.01 eV. The conduction bands are as low at a point near k = (0.08, 0.55, 0), to within 0.01 eV. Here k is in the reciprocal axes of the conventional cell."]}, "run_times": {"relaxation_and_ground_state": ["r²SCAN single point, 4 runs (10 atoms, spin-polarised): from 20 s (4×4×4 k-mesh, light settings) to 37 s (4×4×4 k-mesh) on 4 vCPUs (Intel Xeon), summing to 1.9 min.", "r²SCAN single point, 2 runs (spin-polarised): 17 s (10 atoms, 8×8×8 k-mesh) and 20 s (20 atoms, 64 k-points, light settings) on 16 vCPUs (AMD EPYC).", "r²SCAN relaxation (10 atoms, 6×6×6 k-mesh, spin-polarised, 6 steps): 69 s on 16 vCPUs (Intel Xeon).", "r²SCAN single point, 6 runs (spin-polarised): from 7 s (20 atoms, 64 k-points, light settings) to 21 s (20 atoms, 108 k-points) on 16 vCPUs, summing to 73 s.", "r²SCAN single point, 6 runs (spin-polarised, light settings): from 15 s (10 atoms, 4×4×4 k-mesh) to 31 s (20 atoms, 32 k-points) on 4 vCPUs, summing to 1.9 min.", "r²SCAN relaxation, 2 runs (spin-polarised): 24 s (20 atoms, 72 k-points, 5 steps) and 33 s (10 atoms, 5×5×5 k-mesh, 6 steps) on 16 vCPUs (Intel Xeon).", "r²SCAN single point with band energies, 2 runs (10 atoms, 192 k-points, spin-polarised): 10 s (bands at 25 k-points) and 28 s (bands at 216 k-points) on 16 vCPUs.", "Together these used 89 vCPU-minutes."]}}